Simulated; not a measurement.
{"material": "amorphous SiO₂/largely crystalline HfO₂ with an oxide layer of Ta, at 3.6×10¹⁴ cations/cm²", "family": "thinner and thicker dipole layers between amorphous silica and largely crystalline hafnia", "design": {"dopant": "Ta", "codopant": null, "share": 50, "cations": 4}, "added_cations_1e14_per_cm2": {"Ta": 3.63}, "method": "Learned potentials made this structure. NEP89 quenched the two films, and PET-MAD relaxed them, and then, with every mass set to 25 u, melted the middle of the stack at 5000 K, held it at 3200 K for 4.5 ps, cooled it to 1400 K in 9 ps and then to 100 K, and relaxed it. r²SCAN at 500 eV (PAW, Γ point, dipole correction) then relaxed it for up to 12 steps, towards 0.12 eV/Å. Atoms tagged 0 stayed where the potentials put them, and those tagged 2 moved as one body. The undoped stacks' and crystalline oxides' values were calculated beforehand in the DFT code, with the same PAW files. A threshold shift is the vacuum step of a blank, which is the same stack with a layer of HfO₂, less this stack's. The blank's layer has as many cations as this one. What HSE06 adds to the blank is taken from a blank with eight. No cell was tested for whether bonds still join the silica to the hafnia.", "check_against_measurements": "At this dose the method failed its check. With La, Al and Y, mean shifts from the blank were 0.165 V off, where predicting no shift gives 0.166, though the three came out in the measured order. From the stack with no layer, which wasn't the check's zero, they were 0.05 V off. The measured values were interpolated or scaled from other doses, and the other elements and quantities are unchecked at this one. Measured with Ta alone, in other stacks: about +0.1 V from a cap of unknown dose (Sato et al., VLSI Symposium 2008).", "limits": "There is no silicon channel, gate metal or fixed charge, and the layer was put at the interface by hand. The potentials have no explicit long-range electrostatics. PET-MAD's energies favour large dipoles more than r²SCAN's do, so it probably exaggerates differences between layers. The slab's free faces can set its gap. The melt's height is fixed by an assumed volume for each oxide, which the added thickness mostly repeats.", "note": "This is one small glass. Its step scatters from glass to glass by 0.6 to 1.2 V, depending on the layer, so only the mean of many is a prediction. A state's shares are as the DFT code divides it among the atoms, and another division would give other shares.", "zero_of_the_shifts": "The blank only adds HfO₂ to HfO₂, which should shift nothing, yet its vacuum step lies 0.21 ± 0.05 V from that of the stack with no layer, for an unknown cause. So the zero of these shifts is unsure by about that much, and those from the blank were mostly more negative than the measured ones.", "threshold_shift_of_all_cells_V": {"mean": -0.264, "standard_error": 0.068, "cells": 128, "mean_from_the_stack_with_no_layer": -0.051}, "r2SCAN": {"vacuum_step_hafnia_less_silica_eV": -1.454, "slab_gap_eV": 3.687, "highest_filled_state_shares": {"O": 0.96, "Si": 0.0, "Hf": 0.04, "Ta": 0.0}, "lowest_empty_state_shares": {"O": 0.34, "Si": 0.0, "Hf": 0.06, "Ta": 0.6}, "threshold_shift_V": -0.412, "largest_force_left_eV_per_angstrom": 0.077, "dopants": {"Ta": {"effective_coordination_number": 5.37, "oxygen_bond_angstrom": 1.97, "share_of_its_oxygens_on_Si": 0.17, "share_of_its_oxygens_on_Hf": 0.67}}, "Si_O_Si_bridges": 45, "oxygens_on_one_Si": 6, "O_O_bonds": 0}, "structure_from_the_learned_potentials": {"cell_angstrom": [10.5, 10.5, 28.0], "elements": "O Si O O Si Si O O O O O Si O Si O Si O O Si O O O O Si Si O Si O Si O Si O O O Si Si O O Si O O O Si O Si O Si Si Si O O O Si Si O O O Si O O O O O O O Si O O O O O O O O O Hf Hf O O O O O O O O Hf O O O O O O O Hf O O O O O O Hf Hf O O O O Hf O Hf Hf O O O Hf Hf O O O O Hf O O O Hf O Hf O O O Hf Hf Hf O Hf O Hf O Hf Hf Hf Hf O O Hf O Ta O Ta O O O O O O Ta Ta O O", "tags": "10000011001001100010110110111100101010111001000100110000111000100000101021221112222212211222121221111221111112211112122111212222222222111122111111111111111111", "positions_angstrom": [[8.349, 9.482, 9.541], [5.124, 1.172, 6.142], [5.323, 3.706, 8.48], [8.865, 1.651, 5.845], [7.66, 2.62, 6.364], [10.136, 1.412, 6.815], [5.835, 3.236, 17.408], [3.946, 0.404, 10.299], [8.237, 4.099, 6.111], [4.528, 6.225, 8.486], [0.126, 8.41, 12.14], [8.641, 9.618, 7.972], [7.549, 8.554, 5.12], [2.555, 2.891, 13.706], [2.695, 2.722, 12.094], [0.167, 6.698, 8.506], [8.772, 8.165, 7.27], [3.753, 8.69, 8.947], [2.919, 10.038, 9.375], [9.89, 0.076, 7.693], [9.534, 5.873, 12.168], [5.28, 1.177, 12.569], [0.75, 8.021, 7.71], [9.629, 7.341, 11.458], [1.065, 9.736, 11.862], [2.434, 0.303, 8.006], [7.223, 8.75, 10.458], [8.097, 7.88, 11.495], [2.191, 3.587, 10.813], [3.308, 4.267, 9.876], [5.025, 7.752, 8.53], [9.002, 6.321, 5.302], [6.148, 1.772, 10.184], [10.246, 2.674, 7.844], [9.348, 1.554, 11.964], [6.013, 2.256, 8.677], [0.073, 0.498, 12.256], [3.163, 4.462, 7.083], [10.204, 2.736, 9.471], [9.652, 4.158, 10.068], [6.265, 9.807, 11.208], [3.552, 1.296, 5.762], [1.809, 5.321, 6.78], [2.338, 9.713, 12.836], [9.44, 5.14, 6.33], [1.423, 5.681, 8.333], [2.34, 0.419, 6.396], [10.129, 4.484, 11.604], [8.935, 7.883, 5.661], [7.305, 10.165, 7.247], [1.605, 9.753, 10.306], [0.625, 6.718, 17.333], [4.047, 4.688, 8.475], [1.264, 8.144, 6.161], [5.156, 1.198, 7.78], [0.493, 4.634, 6.06], [6.25, 7.82, 9.576], [5.349, 0.663, 11.059], [9.332, 1.645, 10.316], [9.471, 5.82, 7.807], [0.996, 1.225, 5.99], [10.416, 8.448, 5.257], [8.339, 1.604, 19.112], [2.024, 6.709, 5.914], [6.22, 2.295, 5.652], [6.49, 9.203, 6.199], [7.465, 2.416, 7.968], [5.609, 8.139, 7.055], [10.204, 7.122, 9.961], [2.268, 9.375, 5.873], [1.269, 2.597, 9.914], [5.518, 10.246, 5.464], [4.503, 5.091, 22.83], [8.513, 7.383, 16.845], [6.987, 10.34, 21.062], [8.462, 3.341, 22.449], [4.516, 6.859, 18.716], [5.652, 8.594, 19.193], [6.182, 1.941, 15.222], [1.737, 3.337, 21.063], [4.505, 8.589, 22.826], [6.984, 3.342, 21.066], [9.709, 3.349, 20.862], [4.505, 1.59, 22.827], [2.763, 1.514, 14.546], [5.872, 5.091, 21.357], [4.462, 10.342, 20.87], [5.461, 5.075, 19.243], [10.004, 1.382, 14.977], [1.737, 6.837, 21.066], [2.063, 1.585, 22.877], [9.757, 1.592, 22.815], [5.675, 1.686, 19.251], [0.624, 5.088, 21.348], [0.339, 1.636, 19.206], [7.317, 8.592, 22.878], [2.062, 5.085, 22.878], [7.89, 9.865, 14.625], [0.436, 8.563, 19.181], [3.311, 1.77, 18.604], [9.63, 10.424, 18.824], [0.627, 8.586, 21.346], [4.458, 6.843, 20.871], [0.427, 5.076, 19.204], [8.382, 8.623, 19.062], [7.968, 1.175, 12.691], [9.808, 10.078, 15.481], [3.041, 6.656, 17.256], [3.0, 10.093, 14.676], [0.627, 1.587, 21.345], [7.318, 1.59, 22.876], [1.27, 3.669, 14.28], [1.194, 9.083, 15.273], [7.074, 1.583, 17.596], [10.08, 3.351, 15.303], [2.063, 8.588, 22.877], [8.647, 2.837, 16.936], [6.986, 6.84, 21.067], [1.74, 10.338, 21.06], [1.727, 8.594, 17.407], [6.002, 6.949, 17.266], [3.548, 3.968, 16.892], [9.756, 5.093, 22.822], [9.694, 3.249, 18.69], [9.757, 8.589, 22.818], [8.463, 6.839, 22.45], [4.457, 3.346, 20.872], [9.71, 6.841, 20.861], [7.315, 5.09, 22.88], [3.208, 3.336, 22.456], [8.463, 10.339, 22.447], [5.874, 1.59, 21.355], [9.713, 10.341, 20.861], [3.209, 10.336, 22.453], [8.886, 4.919, 15.233], [7.019, 8.7, 17.613], [8.361, 10.384, 17.105], [9.599, 6.92, 18.716], [3.209, 6.836, 22.456], [5.875, 8.591, 21.355], [4.205, 10.381, 18.617], [3.154, 8.628, 18.905], [8.496, 5.161, 18.373], [7.641, 5.58, 16.594], [1.234, 4.72, 11.485], [4.994, 3.557, 15.585], [5.844, 10.408, 17.38], [6.505, 0.498, 13.957], [2.969, 4.804, 19.156], [3.201, 9.929, 16.785], [6.053, 4.973, 15.354], [3.899, 3.761, 14.096], [0.342, 10.142, 17.27], [5.047, 9.894, 14.462], [4.376, 3.313, 18.788], [1.838, 5.163, 17.709], [9.722, 3.132, 12.484], [0.625, 3.761, 17.044]]}, "structure_after_r2SCAN": {"cell_angstrom": [10.5, 10.5, 28.0], "elements": "O Si O O Si Si O O O O O Si O Si O Si O O Si O O O O Si Si O Si O Si O Si O O O Si Si O O Si O O O Si O Si O Si Si Si O O O Si Si O O O Si O O O O O O O Si O O O O O O O O O Hf Hf O O O O O O O O Hf O O O O O O O Hf O O O O O O Hf Hf O O O O Hf O Hf Hf O O O Hf Hf O O O O Hf O O O Hf O Hf O O O Hf Hf Hf O Hf O Hf O Hf Hf Hf Hf O O Hf O Ta O Ta O O O O O O Ta Ta O O", "tags": "10000011001001100010110110111100101010111001000100110000111000100000101021221112222212211222121221111221111112211112122111212222222222111122111111111111111111", "positions_angstrom": [[8.359, 9.486, 9.543], [5.124, 1.172, 6.142], [5.323, 3.706, 8.48], [8.865, 1.651, 5.845], [7.66, 2.62, 6.364], [10.136, 1.412, 6.815], [6.227, 3.357, 17.217], [3.985, 0.392, 10.305], [8.237, 4.099, 6.111], [4.528, 6.225, 8.486], [0.202, 8.423, 12.141], [8.641, 9.618, 7.972], [7.549, 8.554, 5.12], [2.884, 2.93, 13.616], [2.88, 2.725, 12.005], [0.167, 6.698, 8.506], [8.772, 8.165, 7.27], [3.753, 8.69, 8.947], [2.951, 10.047, 9.365], [9.89, 0.076, 7.693], [9.615, 5.892, 12.171], [5.374, 1.182, 12.583], [0.75, 8.021, 7.71], [9.682, 7.362, 11.466], [1.162, 9.735, 11.83], [2.434, 0.303, 8.006], [7.248, 8.744, 10.462], [8.143, 7.892, 11.503], [2.26, 3.602, 10.8], [3.34, 4.325, 9.878], [5.025, 7.752, 8.53], [9.002, 6.321, 5.302], [6.175, 1.758, 10.175], [10.246, 2.674, 7.844], [9.486, 1.57, 11.944], [6.013, 2.256, 8.677], [0.188, 0.501, 12.244], [3.163, 4.462, 7.083], [10.269, 2.762, 9.461], [9.719, 4.176, 10.079], [6.312, 9.806, 11.236], [3.552, 1.296, 5.762], [1.809, 5.321, 6.78], [2.477, 9.753, 12.741], [9.44, 5.14, 6.33], [1.423, 5.681, 8.333], [2.34, 0.419, 6.396], [10.212, 4.508, 11.604], [8.935, 7.883, 5.661], [7.305, 10.165, 7.247], [1.626, 9.747, 10.266], [1.028, 6.822, 17.152], [4.047, 4.688, 8.475], [1.264, 8.144, 6.161], [5.156, 1.198, 7.78], [0.493, 4.634, 6.06], [6.253, 7.834, 9.581], [5.387, 0.662, 11.074], [9.426, 1.661, 10.309], [9.471, 5.82, 7.807], [0.996, 1.225, 5.99], [10.416, 8.448, 5.257], [8.768, 1.747, 18.935], [2.024, 6.709, 5.914], [6.22, 2.295, 5.652], [6.49, 9.203, 6.199], [7.465, 2.416, 7.968], [5.609, 8.139, 7.055], [10.219, 7.137, 9.96], [2.268, 9.375, 5.873], [1.335, 2.625, 9.893], [5.518, 10.246, 5.464], [4.956, 5.227, 22.643], [8.933, 7.504, 16.663], [7.441, 10.476, 20.876], [8.916, 3.476, 22.262], [4.939, 6.972, 18.528], [6.088, 8.71, 19.005], [6.482, 1.97, 15.091], [2.191, 3.473, 20.877], [4.959, 8.725, 22.64], [7.438, 3.477, 20.88], [10.163, 3.484, 20.675], [4.959, 1.726, 22.64], [3.063, 1.552, 14.442], [6.326, 5.227, 21.17], [4.916, 10.478, 20.683], [5.92, 5.197, 19.05], [10.315, 1.438, 14.864], [2.191, 6.972, 20.879], [2.516, 1.721, 22.69], [10.211, 1.728, 22.629], [6.121, 1.832, 19.073], [1.078, 5.223, 21.162], [0.772, 1.771, 19.012], [7.77, 8.727, 22.691], [2.516, 5.22, 22.692], [8.137, 9.888, 14.6], [0.874, 8.686, 19.006], [3.74, 1.899, 18.471], [10.044, 10.568, 18.65], [1.081, 8.722, 21.16], [4.912, 6.978, 20.684], [0.875, 5.198, 19.026], [8.805, 8.751, 18.871], [8.097, 1.171, 12.624], [10.135, 10.131, 15.349], [3.451, 6.787, 17.078], [3.289, 10.129, 14.533], [1.081, 1.722, 21.159], [7.772, 1.725, 22.69], [1.619, 3.741, 14.174], [1.551, 9.105, 15.169], [7.475, 1.71, 17.437], [10.418, 3.435, 15.15], [2.516, 8.724, 22.69], [9.011, 2.995, 16.766], [7.44, 6.976, 20.88], [2.194, 10.473, 20.874], [2.13, 8.692, 17.255], [6.415, 7.072, 17.073], [3.945, 4.085, 16.72], [10.209, 5.228, 22.636], [10.121, 3.381, 18.511], [10.211, 8.724, 22.631], [8.917, 6.974, 22.264], [4.911, 3.481, 20.685], [10.164, 6.977, 20.675], [7.769, 5.226, 22.693], [3.662, 3.472, 22.269], [8.917, 10.474, 22.26], [6.328, 1.725, 21.168], [10.167, 10.476, 20.675], [3.663, 10.472, 22.266], [9.32, 5.066, 15.078], [7.431, 8.824, 17.416], [8.758, 10.528, 16.961], [10.012, 7.054, 18.532], [3.663, 6.972, 22.269], [6.329, 8.726, 21.168], [4.613, 10.496, 18.439], [3.592, 8.738, 18.74], [8.933, 5.297, 18.194], [8.045, 5.694, 16.414], [1.312, 4.723, 11.494], [5.392, 3.654, 15.403], [6.239, 10.53, 17.207], [6.718, 0.466, 13.892], [3.414, 4.961, 18.972], [3.556, 10.079, 16.64], [6.482, 5.045, 15.149], [4.253, 3.784, 13.933], [0.72, 10.242, 17.093], [5.302, 9.803, 14.362], [4.791, 3.447, 18.609], [2.25, 5.276, 17.522], [9.855, 3.143, 12.503], [1.012, 3.879, 16.87]]}, "run_times": ["melt and quench of 2 cells with the learned potential PET-MAD, 64 runs (158 atoms): 1,997 to 5,531 s each on 4 vCPUs (AMD EPYC, Intel Xeon).", "r²SCAN relaxation, 128 runs (158 atoms): 118 to 1,079 s each on 16 vCPUs (AMD EPYC, Intel Xeon).", "HSE06 single point, 4 runs (158 atoms): 459 to 984 s each on 16 vCPUs (AMD EPYC, Intel Xeon)."]}